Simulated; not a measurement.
{"formula": "Mg2Co5InB2", "space_group": "P4/mbm", "property": "a calculation that gave no result", "of": {"calculation": "magnetocrystalline anisotropy", "settings": {"functional": "r2SCAN", "self-consistent": false}}, "method": {"name": "magnetocrystalline anisotropy, for the crystal as relaxed in r²SCAN", "program": "dft"}, "notes": ["The remaining notes are on the crystal's structure and ground state.", "r²SCAN puts the magnetic metals Cr, Fe and Co too low in energy beside many of their compounds, so one that has been made can seem unstable, most of all where that element is among its competing phases.", "r²SCAN can give a metal moments that are too large, or that the real one lacks, and can choose the wrong order."], "caution": "The crystal's structure or ground state is in some doubt; see the notes after the results.", "structure": {"cell": {"a": 8.933, "c": 2.884}, "sites": [["Mg", "4g", 0.1775, 0.6775, 0], ["Co", "2c", 0, 0.5, 0.5], ["Co", "8j", 0.0693, 0.2327, 0.5], ["In", "2a", 0, 0, 0], ["B", "4g", 0.3805, 0.8805, 0]], "relaxed_in": "r²SCAN", "starting_structure": "a calculated one from the Alexandria database"}, "ground_state": {"method": "r²SCAN", "program": "dft", "energy_above_hull_meV_per_atom": 76, "magnetic_order": "antiferromagnetic", "kind_of_order_is_decided_in_this_method": false}, "notes_on_the_results": {"notes": ["The anisotropy is not settled, since the spins' response to spin–orbit coupling comes out unstable. An unstable response may be the method's fault, or the calculated collinear order may be no minimum.", "The remaining notes are on the crystal's structure and ground state.", "The magnetic order is undecided, since the lowest states are too close to rank with confidence."]}, "run_times": {"this_calculation": ["r²SCAN single point with force-theorem magnetic anisotropy, stopped by an error, 3 runs (20 atoms, 162 k-points, spin-polarised): 77 s to 3.8 min each on 16 vCPUs (AMD EPYC), summing to 6.5 min."]}}